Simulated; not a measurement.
{"formula": "Bi3MnSe6", "space_group": "R3", "property": "magnetic moments under pressure", "method": {"name": "r²SCAN+rVV10, from cells of slightly less and more volume with the shape and atoms relaxed, at 0 K", "program": "dft", "known_error": "In our tests of r²SCAN on three strongly magnetic metals, the net moment's fall with pressure was within 12% of the measured one in two of them, but three times too small in YFe₂, and in 29 crystals whose d ln m/d ln V was 1 or more, another meta-GGA found no magnetic order in half, and typically differed by a factor of two in the rest."}, "notes": ["The values leave out spin–orbit coupling.", "The remaining notes are on the crystal's structure and ground state.", "Without a U, r²SCAN+rVV10 can turn an insulating sulfide or selenide with moments into a metal, as r²SCAN did GaV₄S₈ in our tests, though most such metals had no gap in HSE06 either.", "r²SCAN+rVV10 can give a metal moments that are too large, or that the real one lacks, and can choose the wrong order."], "caution": "The crystal's structure or ground state is in some doubt; see the notes after the results.", "values": {"log_moment_slope_with_log_volume": 0.58, "hydrostatic_bulk_modulus_GPa": 54.4}, "structure": {"cell": {"a": 7.137, "c": 18.988}, "sites": [["Bi", "3a", 0, 0, 0], ["Bi", "3a", 0, 0, 0.1991], ["Bi", "3a", 0, 0, 0.4889], ["Mn", "3a", 0, 0, 0.6903], ["Se", "9b", 0.006, 0.3813, 0.4286], ["Se", "9b", 0.0608, 0.6859, 0.2692]], "relaxed_in": "r²SCAN+rVV10", "starting_structure": "a calculated one from the Alexandria database"}, "ground_state": {"method": "r²SCAN+rVV10", "program": "dft", "energy_above_hull_meV_per_atom": 100, "magnetic_order": "ferromagnetic"}, "notes_on_the_results": {"notes": ["With 2% less and more volume (steps of 0.02 in ln V), and the shape and atoms relaxed, in the same magnetic order, the pressure changes by +1.15 and −1.03 GPa, which is a bulk modulus of 54.4 GPa. Each 1% of volume changes a by 0.29% and c by 0.42%.", "The integral of the spin density's size, which is 0.49 μB per atom, changes by −1.14% when squeezed and by +1.19% when stretched, so d ln m/d ln V is 0.58. The net moment doesn't change.", "The remaining notes are on the crystal's structure and ground state.", "The Mn ions lie on a symmetry axis and, by a rough count from the net moment, may have their d level partly filled. Uniform strains that split it led to no clearly lower state, but no run started from a Jahn–Teller distortion that alternates from ion to ion. So r²SCAN+rVV10 could have missed a gap that needs such a distortion, or an order of the orbitals or charges."]}, "run_times": {"this_property": ["r²SCAN+rVV10 relaxation in a fixed cell, 5 runs (10 atoms, 7×7×7 k-mesh, spin-polarised): from 34 s (4 steps) to 74 s (3 steps) on 16 vCPUs, summing to 4.2 min."]}}